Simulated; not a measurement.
{"formula": "Mg4PtCu", "space_group": "I422", "property": "optical response and colour of a metal", "method": {"name": "r²SCAN", "program": "dft", "known_error": "In our tests on 21 metals, its reflectance near 633 nm missed the measured one by 4 percentage points in the median, but by 19 to 28 in copper, TiN and AuAl₂, and in an earlier test by 38 in VN."}, "notes": ["The spectrum is that of independent particles, without local fields or spin–orbit coupling. The free electrons' damping isn't calculated, but taken as 0.1 eV. The transitions between bands are smeared by 0.1 eV, and their lifetimes, which would smooth peaks and dips, are left out.", "A reflectance is a flat surface's at normal incidence, and the colour is that of its mirror reflection in daylight. They and ε are means over polarisations. The film is free-standing and has that mean ε, and the sunlight is AM1.5G. The sphere is far smaller than the wavelength, and a value for a range is a mean over photon energy.", "The lowest plasmon is taken as the first energy at which ε₁ rises through zero with an ε₂ under 2, or under 5 if that zero is sharp. The strongest peak of energy loss can lie far higher. Over 8 eV ε₁ often grazes zero, so the plasmon can be many eV wide, and another zero could have counted. Its energy hasn't been tested against measurement."], "values": {"unscreened_plasma_energy_of_free_electrons_eV": 6.13, "least_unscreened_plasma_energy_over_polarisations_eV": 5.08, "polarisation_of_plasmon_and_onset": "across c", "lowest_plasmon_eV": 10.15, "interband_onset_eV": null, "reflectance_percent": {"450 nm": 73, "550 nm": 79, "633 nm": 78, "650 nm": 78}, "permittivity_at_633_nm": {"ε1": -18, "ε2": 16}, "interband_ε2": {"0.5 eV": 94, "0.75 eV": 45, "1 eV": 30, "1.25 eV": 26, "1.5 eV": 21, "2 eV": 14, "3 eV": 6.6, "5 eV": 3.9}, "plasmonic_quality_−ε1/ε2_at_633_nm": 1.2, "colour_CIELAB": {"L*": 91, "a*": -2, "b*": 4, "C*": 5}, "sunlight_absorbed_by_an_opaque_piece_percent": 23, "daylight_through_a_10_nm_film_percent": 29, "width_of_hyperbolic_range_eV": 0.0, "absorption_of_a_small_sphere_in_water_um2_per_um3": {"400 to 700 nm": 20, "700 to 1350 nm": 3.5}, "mean_interband_ε2_from_800_to_2500_nm": 37}, "structure": {"cell": {"a": 6.409, "c": 5.303}, "sites": [["Mg", "8j", 0.3285, 0.8285, 0.25], ["Pt", "2a", 0, 0, 0], ["Cu", "2b", 0, 0, 0.5]], "relaxed_in": "r²SCAN", "starting_structure": "a calculated one from the Alexandria database"}, "ground_state": {"method": "r²SCAN", "program": "dft", "energy_above_hull_meV_per_atom": 23, "magnetic_order": "none"}, "notes_on_the_results": {"notes": ["The free electrons' plasma energy is 6.13 eV (6.6 across c and 5.1 along c). The plasmon is given for light polarised across c, where the crystal conducts best. With the transitions between bands, the lowest plasmon lies at 10.15 eV, where that polarisation's ε₁ rises through zero and ε₂, with the free electrons' part, is 1.1.", "For light polarised across c, the ε₂ of the transitions between bands is already over 1 at 0.3 eV, the lowest energy that is looked at, so no onset is given. A clear window, in which it stays under 1 just above the plasmon, is looked for only where the plasmon lies under 5 eV.", "At 633 nm, by axis, ε is −23 + 11i across c and −9.0 + 26i along c. Depending on the polarisation, it reflects 85% across c and 65% along c, a contrast of 20 points.", "The absorption of a small sphere of it in water has no strong, clear peak between 0.5 and 5 eV, but rises to 132 μm² per μm³ by 5 eV. The sphere's plasmon needs ε₁ near −3.5 and a small ε₂.", "From 1.60 eV to 1.68 eV, ε₁ is negative for one polarisation and positive for another. But to count as hyperbolic it has to be larger in size than ε₂ in both, and no such range is 0.05 eV wide. Within that stretch it comes nearest at 1.64 eV, where ε is −27 + 19i across c and 0.47 + 26i along c."]}, "run_times": {"this_property": ["r²SCAN single point with independent-particle optics (6 atoms, 8×8×8 k-mesh, 38 empty bands): 5.0 min on 4 vCPUs (AMD EPYC)."]}}